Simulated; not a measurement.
{"material": "amorphous B₀.₇Sr₀.₃O₁.₃₅ on 4H-SiC", "family": "amorphous insulators on GaN and silicon carbide", "design": {"channel": "4H-SiC", "host": "B", "guest": "Sr", "share": 0.3, "nitrogen": 0}, "what": "one periodic stack of amorphous B₀.₇Sr₀.₃O₁.₃₅ and 4H-SiC(0001), with two interfaces", "formula": "Sr15B34C120H24O78Si120", "method": "Quenched from the melt with the learned potential PET-MAD, and partly relaxed in r²SCAN with the channel's inner planes held. The barriers use this stack's line-up, HSE06 edges for the channel, and dielectric-dependent PBE0 edges for the vibrating glass. The channel is two mirrored halves, whose backs are capped with hydrogen and face each other across a gap.", "check_against_measurements": {"summary": "Barriers for holes were compared with 18 photoemission values from three groups, mostly of simple oxides on GaN. A change of insulator within one group's values was 0.63 eV off, against 1.03 eV for predicting no change, but among the metal oxides alone it was hardly better than predicting no change. Barriers for electrons failed the same check (1.6 eV off, no better than no change), and oxynitrides, the interface's own dipole and the other properties are unchecked.", "properties": {"barrier for holes": {"bar": "missed, with an error in a change of 0.63 eV, where 0.5 was allowed and predicting no change gives 1.03", "least_change_taken_as_resolved": "0.65 eV"}}, "failed": {"barrier for electrons": "an error in a change of 1.63 eV, against a bar of 0.50 and 1.60 for predicting no change"}}, "known_limit": "Against 12 measured cases on GaN and SiC, ten of this method's conduction edges were within about 0.8 eV, as often high as low. MgO's was about 3 eV too low, and that of an oxide of Al and Ti 1.5 eV too high. So a change in the barrier for electrons between insulators was no better than predicting none.", "caveats": ["By our own rule, a cell is partly crystallised if its cations' strongest Bragg peak is over half a perfect crystal's. Glassy ones have 0.15 to 0.4 of it, and some lie between.", "The hybrid's gaps of these glasses can miss those of real films by about 2 eV either way. Silica's is 9.9 eV against a measured 8.9 (Afanas'ev and Stesmans, 2000), and MgO's barriers on GaN are 2.3 eV for holes and 0.1 for electrons, against a measured 1.2 and 2.8 (Supardan and colleagues, 2019)."], "quench_ps": 13.8, "partly_crystallised": false, "strongest_bragg_peak_of_the_cations": 0.171, "barriers_ev": {"electrons": 1.884, "holes": 2.908}, "r2scan_gap_at_one_k_point_ev": 2.938, "largest_force_left_ev_angstrom": 0.12, "structure_from_learned_potential": {"lattice_angstrom": [[9.228, 5.328, 0.0], [-9.228, 5.328, 0.0], [0.0, 0.0, 52.441]], "sites_fractional": [["Si", 0.004, 0.5023, 0.5249], ["Si", 0.1618, 0.8348, 0.5212], ["Si", 0.998, 0.9941, 0.5227], ["Si", 0.1692, 0.3326, 0.5223], ["Si", 0.3365, 0.6729, 0.5212], ["Si", 0.3317, 0.1704, 0.5236], ["Si", 0.4955, 0.4947, 0.5232], ["Si", 0.6601, 0.8313, 0.5221], ["Si", 0.5029, 0.0057, 0.5198], ["Si", 0.6667, 0.3278, 0.5229], ["Si", 0.8385, 0.6702, 0.5231], ["Si", 0.828, 0.1658, 0.5227], ["C", 0.1675, 0.6686, 0.5108], ["C", 0.3319, 0.0026, 0.5111], ["C", 0.1639, 0.1638, 0.5105], ["C", 0.3338, 0.5026, 0.5105], ["C", 0.5004, 0.8363, 0.5089], ["C", 0.5012, 0.3323, 0.5108], ["C", 0.6654, 0.6648, 0.5123], ["C", 0.8311, 0.9985, 0.5119], ["C", 0.6691, 0.169, 0.5084], ["C", 0.8337, 0.4995, 0.5122], ["C", 0.9973, 0.8323, 0.5086], ["C", 0.9999, 0.3321, 0.512], ["Si", 0.1663, 0.6665, 0.4747], ["Si", 0.3327, 0.001, 0.4747], ["Si", 0.166, 0.1657, 0.4747], ["Si", 0.3334, 0.5004, 0.4745], ["Si", 0.5002, 0.8338, 0.4737], ["Si", 0.5003, 0.333, 0.4749], ["Si", 0.6664, 0.6659, 0.4752], ["Si", 0.833, 0.9999, 0.475], ["Si", 0.6675, 0.1676, 0.4736], ["Si", 0.8335, 0.4999, 0.4754], ["Si", 0.9994, 0.8331, 0.4738], ["Si", 0.9998, 0.3332, 0.4752], ["C", 0.1667, 0.5, 0.4627], ["C", 0.3333, 0.8333, 0.4627], ["C", 0.1667, 1.0, 0.4627], ["C", 0.3333, 0.3333, 0.4627], ["C", 0.5, 0.6667, 0.4627], ["C", 0.5, 0.1667, 0.4627], ["C", 0.6667, 0.5, 0.4627], ["C", 0.8333, 0.8333, 0.4627], ["C", 0.6667, 1.0, 0.4627], ["C", 0.8333, 0.3333, 0.4627], ["C", 0.0, 0.6667, 0.4627], ["C", 0.0, 0.1667, 0.4627], ["Si", 0.1667, 0.5, 0.4265], ["Si", 0.3333, 0.8333, 0.4265], ["Si", 0.1667, 1.0, 0.4265], ["Si", 0.3333, 0.3333, 0.4265], ["Si", 0.5, 0.6667, 0.4265], ["Si", 0.5, 0.1667, 0.4265], ["Si", 0.6667, 0.5, 0.4265], ["Si", 0.8333, 0.8333, 0.4265], ["Si", 0.6667, 1.0, 0.4265], ["Si", 0.8333, 0.3333, 0.4265], ["Si", 0.0, 0.6667, 0.4265], ["Si", 0.0, 0.1667, 0.4265], ["C", 0.1667, 0.6667, 0.4145], ["C", 0.3333, 0.0, 0.4145], ["C", 0.1667, 0.1667, 0.4145], ["C", 0.3333, 0.5, 0.4145], ["C", 0.5, 0.8333, 0.4145], ["C", 0.5, 0.3333, 0.4145], ["C", 0.6667, 0.6667, 0.4145], ["C", 0.8333, 0.0, 0.4145], ["C", 0.6667, 0.1667, 0.4145], ["C", 0.8333, 0.5, 0.4145], ["C", 0.0, 0.8333, 0.4145], ["C", 0.0, 0.3333, 0.4145], ["Si", 0.1667, 0.6667, 0.3785], ["Si", 0.3333, 0.0, 0.3785], ["Si", 0.1667, 0.1667, 0.3785], ["Si", 0.3333, 0.5, 0.3785], ["Si", 0.5, 0.8333, 0.3785], ["Si", 0.5, 0.3333, 0.3785], ["Si", 0.6667, 0.6667, 0.3785], ["Si", 0.8333, 0.0, 0.3785], ["Si", 0.6667, 0.1667, 0.3785], ["Si", 0.8333, 0.5, 0.3785], ["Si", 0.0, 0.8333, 0.3785], ["Si", 0.0, 0.3333, 0.3785], ["C", 1.0, 0.5, 0.3666], ["C", 0.1667, 0.8333, 0.3666], ["C", 0.0, 0.0, 0.3666], ["C", 0.1667, 0.3333, 0.3666], ["C", 0.3333, 0.6667, 0.3666], ["C", 0.3333, 0.1667, 0.3666], ["C", 0.5, 0.5, 0.3666], ["C", 0.6667, 0.8333, 0.3666], ["C", 0.5, 1.0, 0.3666], ["C", 0.6667, 0.3333, 0.3666], ["C", 0.8333, 0.6667, 0.3666], ["C", 0.8333, 0.1667, 0.3666], ["Si", 1.0, 0.5, 0.3305], ["Si", 0.1667, 0.8333, 0.3305], ["Si", 0.0, 0.0, 0.3305], ["Si", 0.1667, 0.3333, 0.3305], ["Si", 0.3333, 0.6667, 0.3305], ["Si", 0.3333, 0.1667, 0.3305], ["Si", 0.5, 0.5, 0.3305], ["Si", 0.6667, 0.8333, 0.3305], ["Si", 0.5, 1.0, 0.3305], ["Si", 0.6667, 0.3333, 0.3305], ["Si", 0.8333, 0.6667, 0.3305], ["Si", 0.8333, 0.1667, 0.3305], ["C", 0.1667, 0.6667, 0.3185], ["C", 0.3333, 0.0, 0.3185], ["C", 0.1667, 0.1667, 0.3185], ["C", 0.3333, 0.5, 0.3185], ["C", 0.5, 0.8333, 0.3185], ["C", 0.5, 0.3333, 0.3185], ["C", 0.6667, 0.6667, 0.3185], ["C", 0.8333, 0.0, 0.3185], ["C", 0.6667, 0.1667, 0.3185], ["C", 0.8333, 0.5, 0.3185], ["C", 0.0, 0.8333, 0.3185], ["C", 0.0, 0.3333, 0.3185], ["H", 0.1667, 0.6667, 0.2981], ["H", 0.3333, 0.0, 0.2981], ["H", 0.1667, 0.1667, 0.2981], ["H", 0.3333, 0.5, 0.2981], ["H", 0.5, 0.8333, 0.2981], ["H", 0.5, 0.3333, 0.2981], ["H", 0.6667, 0.6667, 0.2981], ["H", 0.8333, 0.0, 0.2981], ["H", 0.6667, 0.1667, 0.2981], ["H", 0.8333, 0.5, 0.2981], ["H", 0.0, 0.8333, 0.2981], ["H", 0.0, 0.3333, 0.2981], ["Si", 0.9989, 0.5089, 0.9984], ["Si", 0.171, 0.8414, 0.0002], ["Si", 0.9955, 0.9999, 0.0006], ["Si", 0.1699, 0.3385, 0.0005], ["Si", 0.3367, 0.6682, 0.0005], ["Si", 0.3304, 0.1604, 0.9994], ["Si", 0.4997, 0.5012, 0.0004], ["Si", 0.674, 0.8384, 0.9999], ["Si", 0.5008, 0.9993, 0.9987], ["Si", 0.6699, 0.3304, 0.0001], ["Si", 0.8368, 0.6655, 0.0002], ["Si", 0.8296, 0.1705, 0.0003], ["C", 0.1692, 0.6711, 0.0108], ["C", 0.3364, 0.0017, 0.0127], ["C", 0.1658, 0.1679, 0.0111], ["C", 0.3346, 0.5015, 0.0135], ["C", 0.5036, 0.8333, 0.0114], ["C", 0.4999, 0.3323, 0.0101], ["C", 0.6691, 0.6677, 0.0111], ["C", 0.834, 0.0054, 0.0126], ["C", 0.6646, 0.1655, 0.013], ["C", 0.8327, 0.4994, 0.0126], ["C", 0.0005, 0.8352, 0.0122], ["C", 0.0014, 0.3393, 0.0102], ["Si", 0.167, 0.6674, 0.0476], ["Si", 0.3342, 0.0005, 0.0481], ["Si", 0.1665, 0.1668, 0.0478], ["Si", 0.3336, 0.5003, 0.0487], ["Si", 0.5008, 0.8335, 0.0477], ["Si", 0.4999, 0.3327, 0.0474], ["Si", 0.667, 0.6668, 0.0477], ["Si", 0.833, 0.001, 0.0483], ["Si", 0.6659, 0.1661, 0.0482], ["Si", 0.8334, 0.4996, 0.0481], ["Si", 0.0001, 0.8336, 0.048], ["Si", 0.0002, 0.3349, 0.0474], ["C", 0.1667, 0.5, 0.0599], ["C", 0.3333, 0.8333, 0.0599], ["C", 0.1667, 1.0, 0.0599], ["C", 0.3333, 0.3333, 0.0599], ["C", 0.5, 0.6667, 0.0599], ["C", 0.5, 0.1667, 0.0599], ["C", 0.6667, 0.5, 0.0599], ["C", 0.8333, 0.8333, 0.0599], ["C", 0.6667, 1.0, 0.0599], ["C", 0.8333, 0.3333, 0.0599], ["C", 0.0, 0.6667, 0.0599], ["C", 0.0, 0.1667, 0.0599], ["Si", 0.1667, 0.5, 0.096], ["Si", 0.3333, 0.8333, 0.096], ["Si", 0.1667, 1.0, 0.096], ["Si", 0.3333, 0.3333, 0.096], ["Si", 0.5, 0.6667, 0.096], ["Si", 0.5, 0.1667, 0.096], ["Si", 0.6667, 0.5, 0.096], ["Si", 0.8333, 0.8333, 0.096], ["Si", 0.6667, 1.0, 0.096], ["Si", 0.8333, 0.3333, 0.096], ["Si", 0.0, 0.6667, 0.096], ["Si", 0.0, 0.1667, 0.096], ["C", 0.1667, 0.6667, 0.1081], ["C", 0.3333, 0.0, 0.1081], ["C", 0.1667, 0.1667, 0.1081], ["C", 0.3333, 0.5, 0.1081], ["C", 0.5, 0.8333, 0.1081], ["C", 0.5, 0.3333, 0.1081], ["C", 0.6667, 0.6667, 0.1081], ["C", 0.8333, 0.0, 0.1081], ["C", 0.6667, 0.1667, 0.1081], ["C", 0.8333, 0.5, 0.1081], ["C", 0.0, 0.8333, 0.1081], ["C", 0.0, 0.3333, 0.1081], ["Si", 0.1667, 0.6667, 0.144], ["Si", 0.3333, 0.0, 0.144], ["Si", 0.1667, 0.1667, 0.144], ["Si", 0.3333, 0.5, 0.144], ["Si", 0.5, 0.8333, 0.144], ["Si", 0.5, 0.3333, 0.144], ["Si", 0.6667, 0.6667, 0.144], ["Si", 0.8333, 0.0, 0.144], ["Si", 0.6667, 0.1667, 0.144], ["Si", 0.8333, 0.5, 0.144], ["Si", 0.0, 0.8333, 0.144], ["Si", 0.0, 0.3333, 0.144], ["C", 1.0, 0.5, 0.1559], ["C", 0.1667, 0.8333, 0.1559], ["C", 0.0, 0.0, 0.1559], ["C", 0.1667, 0.3333, 0.1559], ["C", 0.3333, 0.6667, 0.1559], ["C", 0.3333, 0.1667, 0.1559], ["C", 0.5, 0.5, 0.1559], ["C", 0.6667, 0.8333, 0.1559], ["C", 0.5, 1.0, 0.1559], ["C", 0.6667, 0.3333, 0.1559], ["C", 0.8333, 0.6667, 0.1559], ["C", 0.8333, 0.1667, 0.1559], ["Si", 1.0, 0.5, 0.1921], ["Si", 0.1667, 0.8333, 0.1921], ["Si", 0.0, 0.0, 0.1921], ["Si", 0.1667, 0.3333, 0.1921], ["Si", 0.3333, 0.6667, 0.1921], ["Si", 0.3333, 0.1667, 0.1921], ["Si", 0.5, 0.5, 0.1921], ["Si", 0.6667, 0.8333, 0.1921], ["Si", 0.5, 1.0, 0.1921], ["Si", 0.6667, 0.3333, 0.1921], ["Si", 0.8333, 0.6667, 0.1921], ["Si", 0.8333, 0.1667, 0.1921], ["C", 0.1667, 0.6667, 0.2041], ["C", 0.3333, 0.0, 0.2041], ["C", 0.1667, 0.1667, 0.2041], ["C", 0.3333, 0.5, 0.2041], ["C", 0.5, 0.8333, 0.2041], ["C", 0.5, 0.3333, 0.2041], ["C", 0.6667, 0.6667, 0.2041], ["C", 0.8333, 0.0, 0.2041], ["C", 0.6667, 0.1667, 0.2041], ["C", 0.8333, 0.5, 0.2041], ["C", 0.0, 0.8333, 0.2041], ["C", 0.0, 0.3333, 0.2041], ["H", 0.1667, 0.6667, 0.2245], ["H", 0.3333, 0.0, 0.2245], ["H", 0.1667, 0.1667, 0.2245], ["H", 0.3333, 0.5, 0.2245], ["H", 0.5, 0.8333, 0.2245], ["H", 0.5, 0.3333, 0.2245], ["H", 0.6667, 0.6667, 0.2245], ["H", 0.8333, 0.0, 0.2245], ["H", 0.6667, 0.1667, 0.2245], ["H", 0.8333, 0.5, 0.2245], ["H", 0.0, 0.8333, 0.2245], ["H", 0.0, 0.3333, 0.2245], ["B", 0.0038, 0.8355, 0.5625], ["O", 0.999, 0.129, 0.6101], ["B", 0.3391, 0.1101, 0.876], ["O", 0.8652, 0.3223, 0.8849], ["O", 0.6386, 0.0151, 0.7289], ["O", 0.4983, 0.8567, 0.5879], ["B", 0.4929, 0.4996, 0.635], ["B", 0.2071, 0.7749, 0.6542], ["O", 0.2548, 0.7558, 0.678], ["O", 0.5017, 0.993, 0.9686], ["O", 0.8132, 0.179, 0.9693], ["O", 0.0172, 0.425, 0.6459], ["O", 0.2555, 0.5203, 0.5986], ["O", 0.9743, 0.992, 0.9694], ["O", 0.2287, 0.971, 0.8754], ["B", 0.6784, 0.844, 0.8804], ["Sr", 0.0153, 0.3325, 0.5856], ["O", 0.4879, 0.3639, 0.6803], ["Sr", 0.7649, 0.9365, 0.5948], ["O", 0.1319, 0.6803, 0.6358], ["O", 0.9747, 0.5249, 0.7521], ["B", 0.6405, 0.1333, 0.7285], ["O", 0.62, 0.5227, 0.6452], ["O", 0.7442, 0.6242, 0.7919], ["O", 0.4707, 0.458, 0.8651], ["O", 0.0564, 0.2924, 0.9076], ["O", 0.5542, 0.6628, 0.7038], ["B", 0.1078, 0.2427, 0.6728], ["Sr", 0.6129, 0.9499, 0.9327], ["B", 0.5573, 0.1329, 0.8021], ["O", 0.6324, 0.2479, 0.7286], ["B", 0.4196, 0.3644, 0.8862], ["O", 0.1762, 0.8644, 0.9693], ["O", 0.6661, 0.2943, 0.5542], ["Sr", 0.2254, 0.2355, 0.9286], ["B", 0.0593, 0.5694, 0.8305], ["O", 0.6253, 0.823, 0.5536], ["O", 0.1962, 0.3326, 0.553], ["B", 0.4955, 0.9933, 0.5929], ["O", 0.4665, 0.5012, 0.969], ["O", 0.37, 0.9942, 0.6992], ["O", 0.3287, 0.1994, 0.5543], ["B", 0.9602, 0.3074, 0.8969], ["Sr", 0.3833, 0.2074, 0.7195], ["O", 0.8164, 0.9977, 0.6415], ["O", 0.7963, 0.1591, 0.554], ["O", 0.6377, 0.6124, 0.8352], ["O", 0.9384, 0.4613, 0.8247], ["O", 0.6868, 0.3195, 0.969], ["O", 0.4679, 0.4654, 0.5541], ["O", 0.988, 0.5348, 0.9677], ["O", 0.5439, 0.4751, 0.7343], ["O", 0.3745, 0.9801, 0.6013], ["B", 0.611, 0.5198, 0.8575], ["O", 0.712, 0.4937, 0.8661], ["O", 0.4673, 0.406, 0.9099], ["O", 0.4866, 0.5503, 0.6118], ["O", 0.9508, 0.5096, 0.6091], ["Sr", 0.7193, 0.2901, 0.8485], ["O", 0.1352, 0.8387, 0.5517], ["O", 0.7927, 0.7334, 0.6074], ["B", 0.3054, 0.9129, 0.6798], ["Sr", 0.1932, 0.7152, 0.587], ["B", 0.4959, 0.8013, 0.5641], ["B", 0.9885, 0.3902, 0.6712], ["Sr", 0.4261, 0.7951, 0.7155], ["O", 0.7085, 0.8553, 0.9688], ["O", 0.363, 0.4137, 0.6478], ["B", 0.0241, 0.5342, 0.6306], ["O", 0.9187, 0.6124, 0.9292], ["Sr", 0.7318, 0.4499, 0.7603], ["O", 0.2411, 0.2807, 0.6848], ["O", 0.5283, 0.028, 0.5503], ["O", 0.5745, 0.869, 0.8842], ["O", 0.9178, 0.4433, 0.6855], ["O", 0.9425, 0.8984, 0.7022], ["O", 0.2425, 0.6471, 0.7441], ["O", 0.9886, 0.9598, 0.5536], ["O", 0.307, 0.2219, 0.882], ["O", 0.7503, 0.5401, 0.6846], ["O", 0.3646, 0.7108, 0.5525], ["B", 0.845, 0.9218, 0.9553], ["O", 0.3418, 0.6367, 0.9691], ["B", 0.7965, 0.4434, 0.6779], ["Sr", 0.3811, 0.8902, 0.8563], ["O", 0.5441, 0.0476, 0.8199], ["B", 0.9229, 0.6042, 0.9544], ["B", 0.6269, 0.4413, 0.6671], ["O", 0.8677, 0.6962, 0.5542], ["B", 0.6957, 0.6199, 0.8136], ["O", 0.4808, 0.149, 0.8707], ["B", 0.6551, 0.1524, 0.5622], ["B", 0.5538, 0.5698, 0.7187], ["B", 0.1082, 0.5846, 0.7482], ["B", 0.7326, 0.232, 0.9562], ["O", 0.8488, 0.6583, 0.9692], ["O", 0.0704, 0.1524, 0.6529], ["O", 0.0329, 0.3045, 0.6827], ["O", 0.1794, 0.6775, 0.8364], ["B", 0.3289, 0.3302, 0.563], ["O", 0.6913, 0.3507, 0.6612], ["O", 0.5827, 0.2331, 0.7867], ["Sr", 0.993, 0.8439, 0.9034], ["O", 0.3244, 0.3371, 0.5905], ["Sr", 0.2152, 0.0757, 0.6136], ["Sr", 0.7196, 0.5005, 0.5895], ["Sr", 0.6983, 0.4055, 0.9118], ["B", 0.9375, 0.8078, 0.6112], ["B", 0.0366, 0.9777, 0.7182], ["O", 0.0212, 0.51, 0.5551], ["O", 0.1367, 0.0606, 0.733], ["B", 0.3464, 0.472, 0.5999], ["O", 0.0309, 0.8425, 0.5895], ["O", 0.2619, 0.9258, 0.6549], ["B", 0.3399, 0.5068, 0.9675], ["O", 0.3042, 0.13, 0.9684], ["O", 0.1919, 0.9947, 0.9314], ["O", 0.208, 0.3751, 0.9689], ["O", 0.7083, 0.2063, 0.9316], ["O", 0.7812, 0.8215, 0.8769], ["B", 0.3655, 0.3551, 0.6709], ["Sr", 0.8105, 0.7922, 0.6637], ["B", 0.9522, 0.0912, 0.6347], ["O", 0.6315, 0.1206, 0.5891], ["O", 0.8415, 0.9245, 0.9303], ["O", 0.0045, 0.8634, 0.6333], ["B", 0.2246, 0.9923, 0.9555]]}, "structure_after_r2scan": {"lattice_angstrom": [[9.228, 5.328, 0.0], [-9.228, 5.328, 0.0], [0.0, 0.0, 52.441]], "sites_fractional": [["Si", 0.001, 0.5005, 0.5258], ["Si", 0.1636, 0.8342, 0.5215], ["Si", 0.9999, 0.9947, 0.5229], ["Si", 0.17, 0.3328, 0.5224], ["Si", 0.3376, 0.6732, 0.5215], ["Si", 0.3323, 0.1703, 0.5236], ["Si", 0.496, 0.4947, 0.5234], ["Si", 0.6615, 0.8315, 0.5221], ["Si", 0.5035, 0.0045, 0.5199], ["Si", 0.6653, 0.3262, 0.5226], ["Si", 0.839, 0.6709, 0.5229], ["Si", 0.8291, 0.1655, 0.5228], ["C", 0.1668, 0.6668, 0.5115], ["C", 0.3329, 0.0023, 0.5113], ["C", 0.1643, 0.164, 0.5105], ["C", 0.3344, 0.503, 0.5106], ["C", 0.5012, 0.8359, 0.5089], ["C", 0.5012, 0.3322, 0.5107], ["C", 0.6659, 0.6649, 0.5124], ["C", 0.8325, 0.9985, 0.5121], ["C", 0.6691, 0.1678, 0.5084], ["C", 0.833, 0.4992, 0.5124], ["C", 0.9992, 0.8328, 0.5088], ["C", 0.0005, 0.3329, 0.5124], ["Si", 0.1661, 0.6659, 0.475], ["Si", 0.3329, 0.001, 0.4747], ["Si", 0.166, 0.1656, 0.4747], ["Si", 0.3335, 0.5006, 0.4747], ["Si", 0.5003, 0.8337, 0.4737], ["Si", 0.5003, 0.333, 0.4748], ["Si", 0.6663, 0.6658, 0.4752], ["Si", 0.8333, 0.9999, 0.4751], ["Si", 0.6675, 0.1673, 0.4737], ["Si", 0.8333, 0.4997, 0.4754], ["Si", 0.9997, 0.8332, 0.4739], ["Si", 1.0, 0.3334, 0.4754], ["C", 0.1667, 0.5, 0.4627], ["C", 0.3333, 0.8333, 0.4627], ["C", 0.1667, 1.0, 0.4627], ["C", 0.3333, 0.3333, 0.4627], ["C", 0.5, 0.6667, 0.4627], ["C", 0.5, 0.1667, 0.4627], ["C", 0.6667, 0.5, 0.4627], ["C", 0.8333, 0.8333, 0.4627], ["C", 0.6667, 1.0, 0.4627], ["C", 0.8333, 0.3333, 0.4627], ["C", 0.0, 0.6667, 0.4627], ["C", 0.0, 0.1667, 0.4627], ["Si", 0.1667, 0.5, 0.4265], ["Si", 0.3333, 0.8333, 0.4265], ["Si", 0.1667, 1.0, 0.4265], ["Si", 0.3333, 0.3333, 0.4265], ["Si", 0.5, 0.6667, 0.4265], ["Si", 0.5, 0.1667, 0.4265], ["Si", 0.6667, 0.5, 0.4265], ["Si", 0.8333, 0.8333, 0.4265], ["Si", 0.6667, 1.0, 0.4265], ["Si", 0.8333, 0.3333, 0.4265], ["Si", 0.0, 0.6667, 0.4265], ["Si", 0.0, 0.1667, 0.4265], ["C", 0.1667, 0.6667, 0.4145], ["C", 0.3333, 0.0, 0.4145], ["C", 0.1667, 0.1667, 0.4145], ["C", 0.3333, 0.5, 0.4145], ["C", 0.5, 0.8333, 0.4145], ["C", 0.5, 0.3333, 0.4145], ["C", 0.6667, 0.6667, 0.4145], ["C", 0.8333, 0.0, 0.4145], ["C", 0.6667, 0.1667, 0.4145], ["C", 0.8333, 0.5, 0.4145], ["C", 0.0, 0.8333, 0.4145], ["C", 0.0, 0.3333, 0.4145], ["Si", 0.1667, 0.6667, 0.3785], ["Si", 0.3333, 0.0, 0.3785], ["Si", 0.1667, 0.1667, 0.3785], ["Si", 0.3333, 0.5, 0.3785], ["Si", 0.5, 0.8333, 0.3785], ["Si", 0.5, 0.3333, 0.3785], ["Si", 0.6667, 0.6667, 0.3785], ["Si", 0.8333, 0.0, 0.3785], ["Si", 0.6667, 0.1667, 0.3785], ["Si", 0.8333, 0.5, 0.3785], ["Si", 0.0, 0.8333, 0.3785], ["Si", 0.0, 0.3333, 0.3785], ["C", 1.0, 0.5, 0.3666], ["C", 0.1667, 0.8333, 0.3666], ["C", 0.0, 0.0, 0.3666], ["C", 0.1667, 0.3333, 0.3666], ["C", 0.3333, 0.6667, 0.3666], ["C", 0.3333, 0.1667, 0.3666], ["C", 0.5, 0.5, 0.3666], ["C", 0.6667, 0.8333, 0.3666], ["C", 0.5, 1.0, 0.3666], ["C", 0.6667, 0.3333, 0.3666], ["C", 0.8333, 0.6667, 0.3666], ["C", 0.8333, 0.1667, 0.3666], ["Si", 1.0, 0.5, 0.3305], ["Si", 0.1667, 0.8333, 0.3305], ["Si", 0.0, 0.0, 0.3305], ["Si", 0.1667, 0.3333, 0.3305], ["Si", 0.3333, 0.6667, 0.3305], ["Si", 0.3333, 0.1667, 0.3305], ["Si", 0.5, 0.5, 0.3305], ["Si", 0.6667, 0.8333, 0.3305], ["Si", 0.5, 1.0, 0.3305], ["Si", 0.6667, 0.3333, 0.3305], ["Si", 0.8333, 0.6667, 0.3305], ["Si", 0.8333, 0.1667, 0.3305], ["C", 0.1667, 0.6667, 0.3185], ["C", 0.3333, 0.0, 0.3185], ["C", 0.1667, 0.1667, 0.3185], ["C", 0.3333, 0.5, 0.3185], ["C", 0.5, 0.8333, 0.3185], ["C", 0.5, 0.3333, 0.3185], ["C", 0.6667, 0.6667, 0.3185], ["C", 0.8333, 0.0, 0.3185], ["C", 0.6667, 0.1667, 0.3185], ["C", 0.8333, 0.5, 0.3185], ["C", 0.0, 0.8333, 0.3185], ["C", 0.0, 0.3333, 0.3185], ["H", 0.1667, 0.6667, 0.2981], ["H", 0.3333, 0.0, 0.2981], ["H", 0.1667, 0.1667, 0.2981], ["H", 0.3333, 0.5, 0.2981], ["H", 0.5, 0.8333, 0.2981], ["H", 0.5, 0.3333, 0.2981], ["H", 0.6667, 0.6667, 0.2981], ["H", 0.8333, 0.0, 0.2981], ["H", 0.6667, 0.1667, 0.2981], ["H", 0.8333, 0.5, 0.2981], ["H", 0.0, 0.8333, 0.2981], ["H", 0.0, 0.3333, 0.2981], ["Si", 0.997, 0.5064, 0.9986], ["Si", 0.1695, 0.8383, 0.0003], ["Si", 0.9944, 0.9993, 0.001], ["Si", 0.1688, 0.3366, 0.0006], ["Si", 0.3349, 0.6662, 0.0003], ["Si", 0.327, 0.1571, 0.999], ["Si", 0.499, 0.4998, 0.0003], ["Si", 0.6722, 0.8369, 0.9999], ["Si", 0.4992, 0.9977, 0.9989], ["Si", 0.6679, 0.3288, 0.0001], ["Si", 0.8353, 0.664, 0.0004], ["Si", 0.8284, 0.1691, 0.0004], ["C", 0.1677, 0.6686, 0.0109], ["C", 0.3348, 1.0, 0.0127], ["C", 0.1647, 0.1667, 0.0112], ["C", 0.3338, 0.5001, 0.0135], ["C", 0.502, 0.8316, 0.0113], ["C", 0.4979, 0.33, 0.0097], ["C", 0.668, 0.6665, 0.011], ["C", 0.8324, 0.004, 0.0127], ["C", 0.6636, 0.1644, 0.013], ["C", 0.831, 0.4977, 0.0127], ["C", 0.9995, 0.8341, 0.0121], ["C", 0.0004, 0.3374, 0.0102], ["Si", 0.1669, 0.667, 0.0476], ["Si", 0.334, 0.0003, 0.048], ["Si", 0.1663, 0.1665, 0.0478], ["Si", 0.3335, 0.5002, 0.0486], ["Si", 0.5005, 0.8331, 0.0476], ["Si", 0.4994, 0.3321, 0.0473], ["Si", 0.6667, 0.6665, 0.0477], ["Si", 0.8327, 0.0008, 0.0483], ["Si", 0.6657, 0.1659, 0.0482], ["Si", 0.8329, 0.4992, 0.0481], ["Si", 0.9999, 0.8334, 0.048], ["Si", 0.9999, 0.3344, 0.0474], ["C", 0.1667, 0.5, 0.0599], ["C", 0.3333, 0.8333, 0.0599], ["C", 0.1667, 1.0, 0.0599], ["C", 0.3333, 0.3333, 0.0599], ["C", 0.5, 0.6667, 0.0599], ["C", 0.5, 0.1667, 0.0599], ["C", 0.6667, 0.5, 0.0599], ["C", 0.8333, 0.8333, 0.0599], ["C", 0.6667, 1.0, 0.0599], ["C", 0.8333, 0.3333, 0.0599], ["C", 0.0, 0.6667, 0.0599], ["C", 0.0, 0.1667, 0.0599], ["Si", 0.1667, 0.5, 0.096], ["Si", 0.3333, 0.8333, 0.096], ["Si", 0.1667, 1.0, 0.096], ["Si", 0.3333, 0.3333, 0.096], ["Si", 0.5, 0.6667, 0.096], ["Si", 0.5, 0.1667, 0.096], ["Si", 0.6667, 0.5, 0.096], ["Si", 0.8333, 0.8333, 0.096], ["Si", 0.6667, 1.0, 0.096], ["Si", 0.8333, 0.3333, 0.096], ["Si", 0.0, 0.6667, 0.096], ["Si", 0.0, 0.1667, 0.096], ["C", 0.1667, 0.6667, 0.1081], ["C", 0.3333, 0.0, 0.1081], ["C", 0.1667, 0.1667, 0.1081], ["C", 0.3333, 0.5, 0.1081], ["C", 0.5, 0.8333, 0.1081], ["C", 0.5, 0.3333, 0.1081], ["C", 0.6667, 0.6667, 0.1081], ["C", 0.8333, 0.0, 0.1081], ["C", 0.6667, 0.1667, 0.1081], ["C", 0.8333, 0.5, 0.1081], ["C", 0.0, 0.8333, 0.1081], ["C", 0.0, 0.3333, 0.1081], ["Si", 0.1667, 0.6667, 0.144], ["Si", 0.3333, 0.0, 0.144], ["Si", 0.1667, 0.1667, 0.144], ["Si", 0.3333, 0.5, 0.144], ["Si", 0.5, 0.8333, 0.144], ["Si", 0.5, 0.3333, 0.144], ["Si", 0.6667, 0.6667, 0.144], ["Si", 0.8333, 0.0, 0.144], ["Si", 0.6667, 0.1667, 0.144], ["Si", 0.8333, 0.5, 0.144], ["Si", 0.0, 0.8333, 0.144], ["Si", 0.0, 0.3333, 0.144], ["C", 1.0, 0.5, 0.1559], ["C", 0.1667, 0.8333, 0.1559], ["C", 0.0, 0.0, 0.1559], ["C", 0.1667, 0.3333, 0.1559], ["C", 0.3333, 0.6667, 0.1559], ["C", 0.3333, 0.1667, 0.1559], ["C", 0.5, 0.5, 0.1559], ["C", 0.6667, 0.8333, 0.1559], ["C", 0.5, 1.0, 0.1559], ["C", 0.6667, 0.3333, 0.1559], ["C", 0.8333, 0.6667, 0.1559], ["C", 0.8333, 0.1667, 0.1559], ["Si", 1.0, 0.5, 0.1921], ["Si", 0.1667, 0.8333, 0.1921], ["Si", 0.0, 0.0, 0.1921], ["Si", 0.1667, 0.3333, 0.1921], ["Si", 0.3333, 0.6667, 0.1921], ["Si", 0.3333, 0.1667, 0.1921], ["Si", 0.5, 0.5, 0.1921], ["Si", 0.6667, 0.8333, 0.1921], ["Si", 0.5, 1.0, 0.1921], ["Si", 0.6667, 0.3333, 0.1921], ["Si", 0.8333, 0.6667, 0.1921], ["Si", 0.8333, 0.1667, 0.1921], ["C", 0.1667, 0.6667, 0.2041], ["C", 0.3333, 0.0, 0.2041], ["C", 0.1667, 0.1667, 0.2041], ["C", 0.3333, 0.5, 0.2041], ["C", 0.5, 0.8333, 0.2041], ["C", 0.5, 0.3333, 0.2041], ["C", 0.6667, 0.6667, 0.2041], ["C", 0.8333, 0.0, 0.2041], ["C", 0.6667, 0.1667, 0.2041], ["C", 0.8333, 0.5, 0.2041], ["C", 0.0, 0.8333, 0.2041], ["C", 0.0, 0.3333, 0.2041], ["H", 0.1667, 0.6667, 0.2245], ["H", 0.3333, 0.0, 0.2245], ["H", 0.1667, 0.1667, 0.2245], ["H", 0.3333, 0.5, 0.2245], ["H", 0.5, 0.8333, 0.2245], ["H", 0.5, 0.3333, 0.2245], ["H", 0.6667, 0.6667, 0.2245], ["H", 0.8333, 0.0, 0.2245], ["H", 0.6667, 0.1667, 0.2245], ["H", 0.8333, 0.5, 0.2245], ["H", 0.0, 0.8333, 0.2245], ["H", 0.0, 0.3333, 0.2245], ["B", 0.0094, 0.8365, 0.5626], ["O", 0.9841, 0.1101, 0.6118], ["B", 0.2779, 0.0537, 0.8768], ["O", 0.8235, 0.313, 0.8847], ["O", 0.6845, 0.0133, 0.7341], ["O", 0.5054, 0.8607, 0.5884], ["B", 0.4906, 0.4642, 0.6384], ["B", 0.2467, 0.779, 0.6575], ["O", 0.3172, 0.7635, 0.6789], ["O", 0.5007, 0.9921, 0.9688], ["O", 0.8111, 0.1764, 0.9692], ["O", 0.0561, 0.4304, 0.6496], ["O", 0.2641, 0.5197, 0.5998], ["O", 0.9725, 0.9965, 0.9696], ["O", 0.1704, 0.9126, 0.875], ["B", 0.639, 0.8145, 0.8797], ["Sr", 0.0263, 0.321, 0.5863], ["O", 0.4904, 0.3416, 0.6855], ["Sr", 0.7592, 0.8952, 0.5969], ["O", 0.1671, 0.6845, 0.6393], ["O", 0.0225, 0.5702, 0.7613], ["B", 0.6987, 0.1372, 0.7336], ["O", 0.6158, 0.5134, 0.6518], ["O", 0.7052, 0.5921, 0.7979], ["O", 0.3965, 0.3958, 0.8672], ["O", 0.0179, 0.2904, 0.9079], ["O", 0.6038, 0.6623, 0.7093], ["B", 0.1078, 0.2154, 0.6743], ["Sr", 0.5945, 0.9364, 0.9326], ["B", 0.4974, 0.1134, 0.7966], ["O", 0.7015, 0.2572, 0.7341], ["B", 0.3508, 0.3032, 0.8886], ["O", 0.175, 0.8561, 0.9694], ["O", 0.663, 0.2893, 0.5537], ["Sr", 0.1469, 0.1911, 0.9312], ["B", 0.9815, 0.528, 0.826], ["O", 0.6288, 0.8246, 0.5538], ["O", 0.1973, 0.3325, 0.5532], ["B", 0.5039, 0.9981, 0.5942], ["O", 0.4669, 0.5013, 0.969], ["O", 0.4211, 0.9952, 0.7022], ["O", 0.3298, 0.1991, 0.5543], ["B", 0.9191, 0.3012, 0.8972], ["Sr", 0.437, 0.1992, 0.7281], ["O", 0.8094, 0.9622, 0.6433], ["O", 0.7988, 0.1604, 0.5541], ["O", 0.5626, 0.5586, 0.8379], ["O", 0.8586, 0.4256, 0.8187], ["O", 0.6823, 0.3149, 0.9689], ["O", 0.467, 0.4655, 0.5541], ["O", 0.9825, 0.529, 0.9679], ["O", 0.5989, 0.4738, 0.739], ["O", 0.3837, 0.9825, 0.6037], ["B", 0.5369, 0.4635, 0.8599], ["O", 0.6418, 0.4429, 0.8685], ["O", 0.3995, 0.349, 0.912], ["O", 0.4774, 0.5317, 0.6178], ["O", 0.9885, 0.5105, 0.6123], ["Sr", 0.6541, 0.2428, 0.8509], ["O", 0.1388, 0.8366, 0.5522], ["O", 0.8045, 0.7003, 0.61], ["B", 0.3514, 0.9154, 0.6829], ["Sr", 0.2082, 0.7198, 0.5884], ["B", 0.5014, 0.8103, 0.5639], ["B", 0.0036, 0.377, 0.6732], ["Sr", 0.4768, 0.7983, 0.7178], ["O", 0.7066, 0.855, 0.9686], ["O", 0.3666, 0.3384, 0.6473], ["B", 0.0642, 0.5377, 0.6337], ["O", 0.8901, 0.5843, 0.9296], ["Sr", 0.7698, 0.4446, 0.7698], ["O", 0.238, 0.2438, 0.6861], ["O", 0.5314, 0.0225, 0.5506], ["O", 0.541, 0.8499, 0.8812], ["O", 0.9223, 0.4216, 0.6866], ["O", 0.9824, 0.8898, 0.7039], ["O", 0.2811, 0.6802, 0.7468], ["O", 0.9947, 0.9613, 0.5539], ["O", 0.2414, 0.1593, 0.8844], ["O", 0.7558, 0.5181, 0.6886], ["O", 0.3682, 0.7161, 0.5529], ["B", 0.8424, 0.9276, 0.9556], ["O", 0.3386, 0.6324, 0.9689], ["B", 0.7997, 0.4221, 0.68], ["Sr", 0.3203, 0.8452, 0.8527], ["O", 0.4868, 0.0432, 0.8166], ["B", 0.909, 0.5892, 0.9547], ["B", 0.6284, 0.4244, 0.6716], ["O", 0.8711, 0.699, 0.5542], ["B", 0.6396, 0.5783, 0.818], ["O", 0.4189, 0.0949, 0.8705], ["B", 0.658, 0.1505, 0.5621], ["B", 0.6071, 0.5679, 0.7234], ["B", 0.1515, 0.6252, 0.754], ["B", 0.7254, 0.2238, 0.9564], ["O", 0.8447, 0.6542, 0.9693], ["O", 0.0607, 0.1252, 0.6544], ["O", 0.0391, 0.2838, 0.6845], ["O", 0.1023, 0.6288, 0.8333], ["B", 0.3327, 0.3315, 0.5631], ["O", 0.6913, 0.3342, 0.6635], ["O", 0.5187, 0.1948, 0.7777], ["Sr", 0.9638, 0.8141, 0.9049], ["O", 0.3266, 0.3347, 0.5909], ["Sr", 0.2219, 0.0783, 0.615], ["Sr", 0.7847, 0.4952, 0.5858], ["Sr", 0.65, 0.3827, 0.9161], ["B", 0.9486, 0.7914, 0.6126], ["B", 0.082, 0.962, 0.7196], ["O", 0.004, 0.5026, 0.5567], ["O", 0.1839, 0.0351, 0.7349], ["B", 0.3503, 0.4653, 0.6023], ["O", 0.0353, 0.8408, 0.5899], ["O", 0.2831, 0.9246, 0.6604], ["B", 0.3387, 0.5032, 0.9672], ["O", 0.2931, 0.1205, 0.9681], ["O", 0.1722, 0.9768, 0.9317], ["O", 0.2072, 0.371, 0.9689], ["O", 0.6942, 0.1936, 0.9319], ["O", 0.7369, 0.7826, 0.8796], ["B", 0.3649, 0.3057, 0.673], ["Sr", 0.8328, 0.7745, 0.6666], ["B", 0.942, 0.0657, 0.6364], ["O", 0.6364, 0.1255, 0.5893], ["O", 0.8448, 0.9382, 0.9305], ["O", 0.0204, 0.8519, 0.6342], ["B", 0.2153, 0.9818, 0.9555]]}, "definitions": "The barrier for holes is the channel's valence edge less the insulator's, and that for electrons is the insulator's conduction edge less the channel's. By our own rule, the glass's valence edge passes over one filled level for every 20 anions, which in oxides usually puts it 0.2 to 0.7 eV under the highest, and with nitrogen can put it further. Its conduction edge passes over up to as many empty levels that are spread over fewer than ten atoms.", "run_times": ["r²SCAN and HSE06 on the channel's crystal (8 atoms): 8 s on 16 vCPUs (Intel Xeon).", "melt, quench and vibrations of the glass with PET-MAD, 6 runs (122 atoms): 3,415 to 3,608 s each on 4 vCPUs (AMD EPYC).", "r²SCAN relaxation of the glass in the DFT code, 6 runs (122 atoms): 306 to 1,105 s each on 16 vCPUs (AMD EPYC, Intel Xeon).", "levels of the glass in the DFT code, once with HSE06 and twice with dielectric-dependent PBE0, 6 runs (122 atoms): 267 to 363 s each on 16 vCPUs (AMD EPYC).", "melt and quench of the insulator on the channel with PET-MAD, 10 runs (295 atoms): 872 to 2,196 s each on 16 vCPUs (AMD EPYC, Intel Xeon).", "r²SCAN relaxation of the stack in the DFT code, 10 runs (391 atoms): 268 to 475 s each on 16 vCPUs (AMD EPYC, Intel Xeon)."]}